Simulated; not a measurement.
{"material": "amorphous SiO₂/largely crystalline HfO₂ with an oxide layer of P, at 10.9×10¹⁴ cations/cm²", "family": "thinner and thicker dipole layers between amorphous silica and largely crystalline hafnia", "design": {"dopant": "P", "codopant": null, "share": 50, "cations": 12}, "added_cations_1e14_per_cm2": {"P": 10.88}, "method": "Learned potentials made this structure. NEP89 quenched the two films, and PET-MAD relaxed them, and then, with every mass set to 25 u, melted the middle of the stack at 5000 K, held it at 3200 K for 4.5 ps, cooled it to 1400 K in 9 ps and then to 100 K, and relaxed it. r²SCAN at 500 eV (PAW, Γ point, dipole correction) then relaxed it for up to 12 steps, towards 0.12 eV/Å. Atoms tagged 0 stayed where the potentials put them, and those tagged 2 moved as one body. The undoped stacks' and crystalline oxides' values were calculated beforehand in the DFT code, with the same PAW files. A threshold shift is the vacuum step of a blank, which is the same stack with a layer of HfO₂, less this stack's. In trials with P alone, at eight cations a cell, no chain of bonds joined the silica to the hafnia in 3 of 16 cells. The shift of such a cell is that of two separate faces with the oxide between them, and not of a bonded gate stack. The blank's layer has as many cations as this one. What HSE06 adds to the blank is taken from a blank with eight. No cell was tested for whether bonds still join the silica to the hafnia.", "check_against_measurements": "At this dose the method failed its check. With La, Al and Y, mean shifts from the blank were 0.37 V off, where predicting no shift gives 0.29, though the three came out in the measured order. From the stack with no layer, which wasn't the check's zero, they were 0.20 V off. The measured values were interpolated or scaled from other doses, and the other elements and quantities are unchecked at this one. No measured shift was compared for P.", "limits": "There is no silicon channel, gate metal or fixed charge, and the layer was put at the interface by hand. The potentials have no explicit long-range electrostatics. PET-MAD's energies favour large dipoles more than r²SCAN's do, so it probably exaggerates differences between layers. The slab's free faces can set its gap. The melt's height is fixed by an assumed volume for each oxide, which the added thickness mostly repeats.", "note": "This is one small glass. Its step scatters from glass to glass by 0.6 to 1.2 V, depending on the layer, so only the mean of many is a prediction. A state's shares are as the DFT code divides it among the atoms, and another division would give other shares.", "zero_of_the_shifts": "The blank only adds HfO₂ to HfO₂, which should shift nothing, yet its vacuum step lies 0.41 ± 0.05 V from that of the stack with no layer, for an unknown cause. So the zero of these shifts is unsure by about that much, and those from the blank were mostly more negative than the measured ones.", "threshold_shift_of_all_cells_V": {"mean": -1.039, "standard_error": 0.156, "cells": 119, "mean_from_the_stack_with_no_layer": -0.634}, "r2SCAN": {"vacuum_step_hafnia_less_silica_eV": -1.149, "slab_gap_eV": 3.324, "highest_filled_state_shares": {"O": 0.95, "Si": 0.0, "Hf": 0.01, "P": 0.04}, "lowest_empty_state_shares": {"O": 0.4, "Si": 0.0, "Hf": 0.6, "P": 0.0}, "threshold_shift_V": -0.524, "largest_force_left_eV_per_angstrom": 1.091, "dopants": {"P": {"effective_coordination_number": 3.79, "oxygen_bond_angstrom": 1.535, "share_of_its_oxygens_on_Si": 0.28, "share_of_its_oxygens_on_Hf": 0.38}}, "Si_O_Si_bridges": 43, "oxygens_on_one_Si": 11, "O_O_bonds": 0}, "structure_from_the_learned_potentials": {"cell_angstrom": [10.5, 10.5, 32.0], "elements": "O O O O O Si Si O Si Si Si Si O O O O O O Si O O O Si O Si Si O Si Si O O O O O O Si O O O O Si O O O O Si Si Si O O O Si Si Si O O O O O O O Si O O O Si O O Si Si O O Hf O O O Hf Hf O O O O Hf O O Hf O O Hf O Hf O O O Hf O O O O O Hf Hf O O O O O O O Hf O O O O O O O Hf Hf Hf Hf O O O O O Hf O O Hf Hf O O Hf Hf O O Hf Hf O Hf Hf O O O P O P O P O O O O P P O O O O O O O P O O O O O P O O O O P P O O O P O O O P O P", "tags": "000111011101001011000011101100111010001100010100101011000010011110001111122112112121112111222211122221122222211211121122211122222212112112111221111111111111111111111111111111111111111111", "positions_angstrom": [[0.65, 7.372, 8.515], [7.923, 1.244, 8.744], [8.606, 9.774, 5.73], [6.56, 8.442, 12.933], [3.098, 9.933, 10.336], [7.691, 6.769, 9.936], [7.054, 9.508, 6.173], [6.227, 5.612, 12.536], [8.235, 2.812, 9.102], [5.158, 4.39, 12.347], [3.577, 5.791, 7.105], [3.347, 6.16, 13.538], [9.646, 9.429, 8.038], [1.666, 3.479, 5.178], [8.866, 7.883, 10.007], [0.365, 2.667, 7.277], [10.174, 4.736, 12.095], [6.303, 7.315, 10.632], [6.63, 6.561, 6.908], [2.725, 1.775, 6.8], [2.504, 6.864, 6.506], [7.392, 6.573, 8.353], [2.345, 7.81, 15.796], [1.245, 1.121, 11.214], [7.163, 2.135, 13.109], [6.426, 0.661, 8.481], [5.516, 0.509, 9.806], [8.66, 3.966, 11.167], [10.016, 9.482, 6.47], [9.395, 3.806, 5.406], [9.585, 3.19, 9.993], [8.287, 5.523, 10.753], [2.708, 0.846, 15.078], [0.58, 0.2, 6.287], [7.013, 0.534, 12.652], [1.262, 1.297, 7.29], [8.175, 3.65, 7.719], [7.003, 2.709, 5.479], [7.25, 3.332, 10.29], [4.347, 4.598, 10.885], [0.353, 3.848, 6.13], [1.536, 0.612, 8.718], [5.041, 6.431, 7.197], [3.76, 1.717, 11.462], [3.737, 4.37, 6.36], [5.826, 7.159, 12.181], [5.783, 1.675, 5.789], [3.136, 2.977, 5.795], [8.386, 3.012, 12.536], [4.432, 2.27, 5.062], [3.277, 6.779, 15.027], [7.929, 3.869, 6.132], [2.987, 4.692, 9.956], [1.563, 10.424, 10.155], [6.676, 9.743, 7.746], [6.801, 7.912, 6.004], [5.627, 1.62, 7.423], [6.175, 0.134, 5.347], [4.027, 4.706, 13.488], [0.434, 5.36, 6.747], [0.163, 8.031, 6.053], [10.14, 8.441, 9.223], [0.514, 9.241, 10.324], [5.812, 2.972, 12.774], [4.197, 7.159, 12.552], [0.928, 6.899, 6.959], [2.892, 5.455, 8.537], [7.207, 5.324, 6.022], [4.343, 0.31, 10.881], [2.285, 2.342, 11.224], [2.422, 3.176, 9.826], [1.817, 3.456, 12.348], [10.005, 2.805, 21.201], [1.524, 0.203, 24.926], [10.268, 8.308, 26.936], [6.871, 6.717, 23.322], [6.311, 7.773, 21.75], [3.271, 1.619, 25.409], [3.902, 1.595, 19.698], [10.403, 8.581, 20.03], [6.772, 0.249, 26.88], [1.821, 9.867, 21.077], [10.269, 6.868, 25.412], [8.523, 1.421, 21.307], [6.315, 2.504, 19.574], [8.517, 5.524, 22.638], [5.019, 7.982, 25.122], [3.325, 6.462, 23.359], [1.352, 0.443, 22.736], [5.779, 0.6, 20.956], [5.02, 9.456, 26.511], [8.531, 5.454, 24.926], [3.27, 0.25, 26.882], [8.517, 7.98, 25.124], [2.993, 3.152, 20.838], [3.326, 0.968, 23.17], [1.015, 4.63, 17.245], [6.766, 8.308, 26.938], [5.02, 2.734, 25.119], [6.772, 5.498, 26.881], [5.02, 4.205, 26.509], [1.504, 5.699, 22.791], [8.143, 6.964, 21.012], [10.273, 5.499, 26.886], [3.27, 5.5, 26.884], [3.271, 8.31, 26.936], [8.531, 0.202, 24.926], [1.522, 5.452, 24.927], [10.272, 0.248, 26.884], [8.825, 7.662, 19.122], [1.404, 2.001, 21.287], [8.52, 2.731, 25.124], [5.078, 6.088, 21.352], [10.316, 9.626, 22.764], [10.388, 3.395, 19.219], [1.52, 7.981, 25.125], [8.342, 4.037, 21.145], [3.54, 6.814, 20.202], [3.269, 6.87, 25.411], [6.768, 6.869, 25.412], [1.52, 9.455, 26.511], [2.354, 3.201, 18.757], [10.494, 4.382, 22.29], [2.818, 4.031, 22.766], [5.025, 0.206, 24.925], [10.272, 3.058, 26.933], [8.521, 9.454, 26.511], [6.768, 3.06, 26.935], [1.523, 2.731, 25.122], [1.523, 4.204, 26.511], [8.652, 0.096, 22.855], [3.272, 3.059, 26.935], [7.054, 9.414, 22.635], [4.733, 4.894, 22.942], [6.769, 1.621, 25.41], [10.2, 6.608, 23.32], [10.23, 1.648, 23.244], [8.524, 4.204, 26.51], [5.094, 0.002, 22.825], [6.73, 1.42, 23.287], [6.851, 2.741, 21.651], [10.272, 1.618, 25.409], [5.021, 5.455, 24.925], [4.856, 3.231, 21.643], [5.856, 8.626, 17.385], [1.367, 8.563, 20.448], [3.031, 9.122, 16.566], [6.004, 9.9, 13.204], [7.618, 2.512, 17.216], [5.716, 7.38, 18.439], [1.668, 8.916, 14.741], [5.564, 10.127, 14.573], [10.224, 6.243, 18.579], [2.333, 8.236, 19.292], [6.677, 9.884, 17.863], [0.996, 3.365, 18.203], [0.717, 2.282, 17.077], [5.588, 0.358, 18.406], [9.371, 1.101, 15.944], [1.717, 7.366, 21.411], [6.764, 4.24, 23.025], [4.57, 8.758, 22.176], [2.619, 5.128, 20.462], [8.716, 7.389, 15.701], [0.893, 10.355, 16.603], [9.862, 0.614, 18.452], [9.519, 8.049, 14.663], [1.724, 5.842, 13.197], [1.783, 5.453, 10.815], [5.374, 1.332, 19.663], [8.952, 8.051, 17.13], [1.362, 7.014, 16.816], [7.246, 0.054, 16.586], [5.418, 8.101, 19.786], [10.405, 0.922, 17.144], [1.152, 4.867, 12.118], [9.713, 5.892, 16.084], [7.353, 6.867, 15.53], [7.372, 1.904, 14.755], [0.244, 5.996, 17.181], [7.645, 9.479, 18.936], [4.448, 6.563, 18.239], [4.863, 9.943, 12.135], [2.176, 10.128, 15.643], [7.037, 6.677, 18.492], [7.837, 1.54, 16.169]]}, "structure_after_r2SCAN": {"cell_angstrom": [10.5, 10.5, 32.0], "elements": "O O O O O Si Si O Si Si Si Si O O O O O O Si O O O Si O Si Si O Si Si O O O O O O Si O O O O Si O O O O Si Si Si O O O Si Si Si O O O O O O O Si O O O Si O O Si Si O O Hf O O O Hf Hf O O O O Hf O O Hf O O Hf O Hf O O O Hf O O O O O Hf Hf O O O O O O O Hf O O O O O O O Hf Hf Hf Hf O O O O O Hf O O Hf Hf O O Hf Hf O O Hf Hf O Hf Hf O O O P O P O P O O O O P P O O O O O O O P O O O O O P O O O O P P O O O P O O O P O P", "tags": "000111011101001011000011101100111010001100010100101011000010011110001111122112112121112111222211122221122222211211121122211122222212112112111221111111111111111111111111111111111111111111", "positions_angstrom": [[0.65, 7.372, 8.515], [7.923, 1.244, 8.744], [8.606, 9.774, 5.73], [6.559, 8.617, 12.91], [3.092, 9.988, 10.4], [7.666, 6.839, 9.928], [7.054, 9.508, 6.173], [6.187, 5.815, 12.571], [8.236, 2.814, 9.092], [5.108, 4.603, 12.383], [3.577, 5.791, 7.105], [3.272, 6.39, 13.498], [9.646, 9.429, 8.038], [1.666, 3.479, 5.178], [8.874, 7.91, 10.003], [0.365, 2.667, 7.277], [10.164, 4.847, 12.046], [6.298, 7.447, 10.616], [6.63, 6.561, 6.908], [2.725, 1.775, 6.8], [2.504, 6.864, 6.506], [7.392, 6.573, 8.353], [2.207, 8.191, 15.72], [1.229, 1.187, 11.212], [7.117, 2.349, 13.058], [6.426, 0.661, 8.481], [5.508, 0.525, 9.806], [8.633, 4.041, 11.104], [10.016, 9.482, 6.47], [9.395, 3.806, 5.406], [9.579, 3.246, 9.968], [8.21, 5.582, 10.755], [2.454, 1.041, 14.508], [0.58, 0.2, 6.287], [7.007, 0.742, 12.655], [1.262, 1.297, 7.29], [8.175, 3.65, 7.719], [7.003, 2.709, 5.479], [7.238, 3.362, 10.245], [4.319, 4.741, 10.914], [0.353, 3.848, 6.13], [1.536, 0.612, 8.718], [5.041, 6.431, 7.197], [3.756, 1.803, 11.454], [3.737, 4.37, 6.36], [5.799, 7.35, 12.165], [5.783, 1.675, 5.789], [3.136, 2.977, 5.795], [8.375, 3.164, 12.49], [4.432, 2.27, 5.062], [3.086, 7.135, 14.921], [7.929, 3.869, 6.132], [2.978, 4.745, 9.965], [1.559, 10.468, 10.178], [6.676, 9.743, 7.746], [6.801, 7.912, 6.004], [5.627, 1.62, 7.423], [6.175, 0.134, 5.347], [3.992, 4.95, 13.534], [0.434, 5.36, 6.747], [0.163, 8.031, 6.053], [10.158, 8.457, 9.227], [0.528, 9.263, 10.331], [5.763, 3.176, 12.725], [4.154, 7.35, 12.497], [0.928, 6.899, 6.959], [2.892, 5.455, 8.537], [7.207, 5.324, 6.022], [4.339, 0.388, 10.904], [2.273, 2.406, 11.245], [2.416, 3.233, 9.846], [1.812, 3.559, 12.344], [9.766, 3.937, 21.198], [1.291, 1.407, 24.865], [10.035, 9.512, 26.876], [6.632, 7.913, 23.267], [6.091, 8.942, 21.685], [3.038, 2.824, 25.349], [3.728, 2.954, 19.402], [10.167, 9.556, 20.023], [6.539, 1.454, 26.82], [1.509, 11.077, 20.951], [10.036, 8.072, 25.352], [8.268, 2.576, 21.258], [6.218, 3.639, 19.444], [8.296, 6.697, 22.588], [4.786, 9.187, 25.062], [3.096, 7.643, 23.301], [1.128, 1.634, 22.657], [5.407, 1.872, 20.896], [4.787, 10.66, 26.45], [8.298, 6.658, 24.866], [3.037, 1.454, 26.822], [8.284, 9.184, 25.064], [2.764, 4.379, 20.721], [3.097, 2.144, 23.096], [0.173, 5.226, 16.97], [6.533, 9.513, 26.878], [4.787, 3.938, 25.058], [6.539, 6.703, 26.821], [4.788, 5.41, 26.449], [1.279, 6.882, 22.734], [7.914, 8.068, 20.991], [10.04, 6.703, 26.826], [3.038, 6.705, 26.823], [3.038, 9.514, 26.876], [8.298, 1.407, 24.866], [1.29, 6.657, 24.866], [10.04, 1.452, 26.823], [8.619, 8.651, 19.087], [1.204, 3.197, 21.226], [8.288, 3.935, 25.063], [4.836, 7.275, 21.316], [10.087, 10.832, 22.722], [9.973, 4.022, 19.112], [1.287, 9.185, 25.065], [8.13, 5.191, 21.107], [3.308, 8.01, 20.174], [3.036, 8.074, 25.351], [6.535, 8.074, 25.352], [1.288, 10.66, 26.451], [1.913, 4.538, 18.687], [10.28, 5.584, 22.195], [2.602, 5.203, 22.689], [4.792, 1.411, 24.865], [10.039, 4.263, 26.873], [8.288, 10.658, 26.451], [6.536, 4.264, 26.875], [1.29, 3.935, 25.062], [1.29, 5.409, 26.45], [8.409, 1.27, 22.805], [3.04, 4.263, 26.875], [6.815, 10.608, 22.533], [4.5, 6.077, 22.883], [6.537, 2.825, 25.35], [9.978, 7.794, 23.259], [10.003, 2.852, 23.163], [8.291, 5.409, 26.45], [4.862, 1.176, 22.768], [6.487, 2.61, 23.222], [6.605, 3.927, 21.581], [10.039, 2.822, 25.349], [4.789, 6.66, 24.864], [4.635, 4.48, 21.48], [5.684, 9.689, 17.402], [1.129, 9.725, 20.383], [2.949, 9.578, 16.257], [6.045, 10.084, 13.241], [7.849, 3.468, 16.92], [5.477, 8.44, 18.418], [1.27, 9.182, 14.745], [5.65, 10.329, 14.616], [9.906, 7.123, 18.444], [2.079, 9.408, 19.216], [6.506, 10.911, 17.954], [0.582, 4.168, 18.108], [0.736, 2.887, 17.149], [5.43, 1.451, 18.388], [9.402, 1.75, 15.835], [1.556, 8.598, 21.395], [6.521, 5.415, 22.966], [4.339, 9.942, 22.091], [2.357, 6.344, 20.427], [8.296, 8.435, 15.718], [0.936, 11.009, 16.487], [9.794, 1.12, 18.301], [8.772, 9.308, 14.64], [1.678, 5.978, 13.139], [1.765, 5.529, 10.778], [5.174, 2.562, 19.531], [8.634, 9.063, 17.132], [1.35, 7.441, 16.889], [7.204, 0.99, 16.714], [5.146, 9.214, 19.733], [10.407, 1.53, 17.05], [1.138, 4.96, 12.08], [9.58, 7.119, 15.858], [7.06, 7.638, 15.712], [7.294, 2.355, 14.693], [-0.076, 6.794, 17.059], [7.402, 10.482, 19.082], [4.202, 7.654, 18.19], [4.869, 10.111, 12.205], [1.962, 10.488, 15.363], [6.773, 7.71, 18.563], [7.908, 2.299, 16.078]]}, "run_times": ["melt and quench of 2 cells with the learned potential PET-MAD, 64 runs (186 atoms): 3,452 to 8,199 s each on 4 vCPUs (AMD EPYC, Intel Xeon).", "r²SCAN relaxation, 126 runs (186 atoms): 158 to 898 s each on 16 vCPUs (AMD EPYC, Intel Xeon).", "HSE06 single point, 4 runs (186 atoms): 742 to 1,096 s each on 16 vCPUs (AMD EPYC)."]}